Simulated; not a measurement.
{"property": "formation energy and charge levels of a defect in a 2D semiconductor or insulator", "host": "monolayer PdS₂ (pentagonal)", "formula": "PdS2", "defect": "Ni on a site of Pd beside an adatom of H", "symbol": "Ni_Pd–H_ad", "series": ["Atoms on a site of Pd, beside an adatom of H, in monolayer PdS₂, with what is put in changing", "Monolayers with Ni on the site of a cation beside H as an adatom, with the host changing"], "method": "Plane-wave PAW DFT in our DFT code, on a free-standing monolayer that repeats only in its plane, with no symmetry and no vibrations. r²SCAN+rVV10 made 126 rough relaxations in a cell of 48 sites at one k-point, from different sites, remade bonds, random moves and net spins, and from the lowest neutral shapes among 120 relaxations in a learned potential. The search had no starts from the learned potential PET-MAD. In 3,051 other cases its starts gave a neutral form over 0.1 eV (4% of a typical gap) below the other first starts' in 1.0%, and such a form of another defect in 2.4%. That test covered only neutral states. r²SCAN+rVV10 relaxed the lowest few at each charge in the main cell of 72 sites at Γ, and HSE06, which has no dispersion here, relaxed the lowest few of those, and each charge's shape at the next. r²SCAN+rVV10 also tried HSE06's lowest. rev-vdW-DF2 relaxed only r²SCAN+rVV10's lowest, or failing that HSE06's. Each of these three functionals has its own lattice, which is held. Forces were brought under 0.025 eV/Å. The charges from −2 to +2 were tried. The screened hybrid is a single point on HSE06's structure. It is r²SCAN with a share of exact exchange that follows the sheet's calculated screening, from 7% at short range to 100% at long range. Spin–orbit coupling is only in the values that name it, which are single points with any moment along the normal. Each listed charge's lowest state in the main cell was tested by our DFT code's search for lower electronic states. A charged cell is corrected to a lone defect by our own form of the dielectric-slab correction (after Komsa and others, Phys. Rev. X 4, 031044), with r²SCAN+rVV10's static polarisabilities and the far atoms' potentials. VASP 6.6.1 repeated r²SCAN+rVV10's structures as single points.", "lab_check_and_known_error": "This kind missed its lab check for levels, sites and ionisation energies, and passed it for the type of doping. The levels were measured by tunnelling in Mo and W dichalcogenides on substrates, while these sheets are free, and are themselves uncertain by 0.1 to 0.35 eV. With spin–orbit shifts added, HSE06's one-electron levels missed 21 measured depths by 0.30 eV on average (14% of the gap, against a mark of 10%), mostly by being shallower, and ordered 87% of clearly different pairs rightly. Its charge transition levels missed 12 by 0.29 eV (15%), the screened hybrid's by 0.27 (14%), and both ordered only 55% rightly. HSE06 had the measured type of doping in 24 of 26 cases, and the site, shape or spin in 10 of 14, some of them measured on thicker crystals, and two hosts' ionisation energies missed by 3% on average. Before doubtful measurements were set aside those were 25 of 29, 10 of 15 and, for three hosts, 6%. No formation energy was checked against a measurement. In r²SCAN+rVV10, and mostly in Mo and W dichalcogenides, a cell about twice as large moved formation energies and levels by 0.02 eV on average (under 1% of the mean energy or gap), though a shallow carrier's can move by 0.2. In that functional VASP repeated 49 formation energies to 0.02 eV on average (0.7% of their mean size), and 99 levels to under 0.01 eV (0.3% of the gap). In 59 cases from across this kind, a search with three times the starts found an HSE06 state that was over 0.1 eV lower (4% of a typical gap) at 10 of 195 charges, by up to 0.85 eV, though at none in a Mo or W dichalcogenide.", "definitions": "A defect counts as named while its guests stay near their sites and no other atom leaves its own by most of a bond. Other defects of the same atoms, such as swaps, weren't searched in full. Charge transition levels are thermodynamic, between the lowest shapes and spins found at each charge, and include the weakly screened energy of charging a sheet in vacuum. Of the band gaps, only the screened hybrid's and G₀W₀'s have that energy too, so a level just beyond another method's edge (a negative depth) can be inside a free sheet's gap. The screened hybrid's depths can be a few tenths of an eV too large, as its gap is mostly wider than G₀W₀'s and lacks spin–orbit coupling. A substrate or a dielectric would narrow the gap, and make donors and acceptors shallower. A carrier spreads over the cell if its mean weight on the outer half of the atoms is over 60% of that on all. A charge that is only such a carrier isn't counted, and a method that doesn't hold a charge has no value for its levels. A defect that is positive at mid-gap acts as a donor, and one that is negative as an acceptor, while a neutral one may still be a deep trap. There two charges are given where a level lies within 0.1 eV, and a neutral defect's spread carrier counts as given up. The screening length is 2π times the in-plane polarisability. One-electron levels are Kohn–Sham eigenvalues above that method's valence band, aligned by the far atoms with no charge correction. They're among the ten bands on either side of the last filled one, less those that spread over the cell. Without spin or spin–orbit coupling each holds two electrons. HSE06's solid reservoirs have r²SCAN+rVV10's cells, which are scaled to its own minimum unless they hold layers, chains or molecules. In a limit that is rich in one of the host's elements, the monolayer sets the other's, and no further compound is considered. A method in which the monolayer is unstable against its elements has no such limits. Heights count from the bent sheet, and nearest atoms are in Å from the defect's middle, with z along the normal. Moments are Hirshfeld's. A small v is a vacancy.", "notes": ["HSE06 suits metals poorly, so its formation energies that rest on metallic Pd are less sure, though the levels don't rest on that. In HSE06, r²SCAN+rVV10 and rev-vdW-DF2 that metal has a cohesion of about 3.0, 4.4 and 4.0 eV an atom.", "The functionals differ over magnetic metals, and HSE06 suits them least, so formation energies from metallic Ni are less sure, though the levels don't rest on that. In HSE06, r²SCAN+rVV10 and rev-vdW-DF2 that metal has 0.9, 0.7 and 0.6 μB, and a cohesion of 3.4, 4.8 and 4.9 eV an atom.", "Ni_Pd–H_ad(+1) is counted, in r²SCAN+rVV10 and the runs that start from it, with another shape. There: One Ni lies on a site of Pd, with 4 S at 2.16, 2.18 and 2.21 (×2) Å. One H lies 0.98 Å beyond the sheet's outer plane of atoms, leaning from its nearest atom, with 1 S at 1.36 Å. The sheet bends by 0.2 Å across the cell. The Ni and the H are 2.81 Å apart.", "At the charge +2, r²SCAN+rVV10 didn't hold a further hole at the defect.", "At the charge -2, r²SCAN+rVV10 didn't hold a further electron at the defect."], "host_values": {"lattice_constants_Å": {"HSE06": [5.427, 5.524], "r²SCAN+rVV10": [5.407, 5.526], "rev-vdW-DF2": [5.435, 5.551]}, "bonds_in_HSE06_Å": {"S–S": [2.08], "Pd–S": [2.31, 2.32]}, "band_gap_eV": {"HSE06": 2.19, "screened hybrid": 2.76, "r²SCAN+rVV10": 1.44, "rev-vdW-DF2": 1.3, "r²SCAN+rVV10 with spin–orbit coupling": 1.41, "G₀W₀ from r²SCAN, on HSE06's structure": 2.49}, "valence_band_from_the_vacuum_eV": {"HSE06": -6.2, "screened hybrid": -6.53, "r²SCAN+rVV10": -5.75, "rev-vdW-DF2": -5.78, "r²SCAN+rVV10 with spin–orbit coupling": -5.75}, "static_screening_length_in_r²SCAN+rVV10_Å": 24.8, "formation_energy_eV_per_formula_unit": {"HSE06": -1.29, "r²SCAN+rVV10": -0.65, "rev-vdW-DF2": -0.58}}, "energy_to_part_it_into_its_two_neutral_defects_eV": {"HSE06": 0.01, "r²SCAN+rVV10": 0.13, "rev-vdW-DF2": 0.12}, "states": [{"charge": 1, "method": "HSE06", "net_spin_μB": 0, "structure": "One Ni lies on a site of Pd, with 4 S at 2.20 (×3) and 2.22 Å. One H lies 1.10 Å beyond the sheet's outer plane of atoms, leaning from its nearest atom, with 1 S at 1.35 Å. The Ni and the H are 3.49 Å apart.", "Bader_charges_e": ["Ni +0.59", "H +0.07"], "charge_correction_eV": 0.75, "nearest_atoms": ["Ni 1.50 -0.18 0.04", "H -1.50 0.18 -1.70", "S -1.80 0.44 -0.41", "S -0.52 -0.84 0.61", "S 2.05 -2.24 -0.52", "S 3.55 0.40 -0.52", "S 0.96 1.91 0.58", "Pd -1.21 2.59 0.01", "Pd -3.97 -0.21 -0.01", "S 4.74 -0.80 0.71", "S -3.41 -2.38 -0.63", "S 2.06 3.18 -0.66", "S 0.91 -3.55 0.65", "Pd -1.24 -2.96 0.01"], "next_states_found": [{"higher_by_eV": {"HSE06": 0.0}, "net_spin_μB": 0, "structure": "One Ni lies 0.05 Å sideways from a site of Pd, with 4 S at 2.19 (×2) and 2.22 (×2) Å. One H lies 1.01 Å beyond the sheet's outer plane of atoms, leaning from its nearest atom, with 1 S at 1.35 Å. The Ni and the H are 2.83 Å apart."}, {"higher_by_eV": {"HSE06": 0.54}, "net_spin_μB": 2, "structure": "One Ni lies 0.05 Å along the normal and 0.13 Å sideways from a site of Pd, with 4 S at 2.27, 2.34 (×2) and 2.41 Å. One H lies 1.06 Å beyond the sheet's outer plane of atoms, leaning from its nearest atom, with 1 S at 1.35 Å. The Ni and the H are 3.07 Å apart."}]}, {"charge": 0, "method": "HSE06", "net_spin_μB": 1, "structure": "One Ni lies 0.08 Å along the normal and 0.06 Å sideways from a site of Pd, with 4 S at 2.14, 2.18, 2.21 and 2.23 Å. One H lies 0.50 Å beyond the sheet's outer plane of atoms, leaning from its nearest atom, with 1 S at 1.35 Å. Of the host's atoms, these have drawn apart: S–S from 2.08 to 3.26 Å. The sheet bends by 0.4 Å across the cell. The Ni and the H are 2.91 Å apart.", "largest_moments_μB": ["S 0.62", "Ni 0.16", "S 0.07", "Pd 0.06"], "Bader_charges_e": ["Ni +0.60", "H +0.02"], "nearest_atoms": ["Ni 1.29 0.01 0.04", "H -1.29 -0.01 -1.30", "S -2.26 0.90 -1.52", "S -0.60 -0.60 0.84", "S 0.60 2.09 0.29", "S 1.87 -2.04 -0.42", "S 3.35 0.63 -0.54", "Pd -1.49 2.83 -0.48", "Pd -4.12 0.10 -0.33", "Pd -1.33 -2.67 0.15", "S -3.45 -2.08 -0.69", "S 4.55 -0.53 0.71", "S 1.87 3.39 -0.76", "S 0.78 -3.32 0.82"], "next_states_found": [{"higher_by_eV": {"HSE06": 0.09}, "net_spin_μB": 1, "structure": "One Ni lies on a site of Pd, with 4 S at 2.29 (×3) and 2.31 Å. One H lies 1.00 Å beyond the sheet's outer plane of atoms, leaning from its nearest atom, with 1 S at 1.35 Å. The sheet bends by 0.2 Å across the cell. The Ni and the H are 3.41 Å apart."}]}, {"charge": -1, "method": "HSE06", "net_spin_μB": 0, "structure": "One Ni lies 0.09 Å along the normal and 0.10 Å sideways from a site of Pd, with 4 S at 2.17 (×2) and 2.21 (×2) Å. One H lies 0.32 Å from the sheet's middle plane, leaning from its nearest atom, with 1 S at 1.45 Å. Of the host's atoms, these have drawn apart: S–S from 2.08 to 3.25 Å. The sheet bends by 0.4 Å across the cell. The Ni and the H are 2.80 Å apart.", "Bader_charges_e": ["Ni +0.58", "H +0.21"], "charge_correction_eV": 0.75, "nearest_atoms": ["Ni 1.37 -0.04 0.12", "H -1.37 0.04 -0.43", "S -2.20 0.78 -1.35", "S -0.51 -0.68 1.02", "S 0.58 2.01 0.36", "S 1.89 -2.09 -0.39", "S 3.38 0.59 -0.54", "Pd -1.50 2.79 -0.44", "Pd -4.14 0.08 -0.26", "Pd -1.29 -2.74 0.26", "S -3.40 -2.09 -0.57", "S 4.58 -0.57 0.71", "S 1.85 3.33 -0.68", "S 0.81 -3.37 0.88"], "next_states_found": [{"higher_by_eV": {"HSE06": 0.21}, "net_spin_μB": 2, "structure": "One S lies 1.19 Å outwards and 0.38 Å sideways from a site of S, with 1 H at 1.35 Å, 1 Ni at 2.28 Å and 1 Pd at 2.35 Å. From it, that site's other neighbours are 1 S at 3.36 Å. One Ni lies 0.61 Å inwards and 0.99 Å sideways from a site of S, with 4 S at 2.28, 2.30, 2.37 and 2.52 Å and 1 Pd at 3.10 Å. One H lies 1.83 Å outwards and 1.24 Å sideways from a site of S, with 1 S at 1.35 Å. A site of Pd is empty, and around it S–S is 3.30 and 3.59 Å, against 3.18 and 3.37 Å in the perfect sheet. The two sites are 2.32 Å apart. The sheet bends by 0.4 Å across the cell. The Ni and the H are 2.84 Å apart."}, {"higher_by_eV": {"HSE06": 0.36}, "net_spin_μB": 2, "structure": "One Ni lies 0.11 Å along the normal and 0.15 Å sideways from a site of Pd, with 4 S at 2.20, 2.33 (×2) and 2.36 Å. One H lies 0.36 Å from the sheet's middle plane, leaning from its nearest atom, with 1 S at 1.39 Å. Of the host's atoms, these have drawn apart: S–S from 2.08 to 3.38 Å. The sheet bends by 0.4 Å across the cell. The Ni and the H are 2.63 Å apart."}]}], "lowest_neutral_shapes_of_the_search": [{"method": "r²SCAN+rVV10, roughly, in the small cell", "above_the_lowest_eV": 0.0, "net_spin_μB": 1, "structure": "One Ni lies 0.08 Å along the normal and 0.06 Å sideways from a site of Pd, with 4 S at 2.13, 2.17, 2.20 and 2.23 Å. One H lies 0.47 Å beyond the sheet's outer plane of atoms, leaning from its nearest atom, with 1 S at 1.36 Å. Of the host's atoms, these have drawn apart: S–S from 2.10 to 3.29 Å. The sheet bends by 0.4 Å across the cell. The Ni and the H are 2.88 Å apart."}, {"method": "r²SCAN+rVV10, roughly, in the small cell", "above_the_lowest_eV": 0.08, "net_spin_μB": 1, "structure": "One Ni lies 0.17 Å along the normal and 0.08 Å sideways from a site of Pd, with 4 S at 2.12, 2.19, 2.21 and 2.23 Å. One H lies 0.52 Å beyond the sheet's outer plane of atoms, leaning from its nearest atom, with 1 S at 1.36 Å. Of the host's atoms, these have drawn apart: S–S from 2.10 to 3.24 Å. The sheet bends by 0.3 Å across the cell. The Ni and the H are 3.16 Å apart."}, {"method": "r²SCAN+rVV10, roughly, in the small cell", "above_the_lowest_eV": 0.18, "net_spin_μB": 1, "structure": "One Ni lies 0.20 Å along the normal and 0.11 Å sideways from a site of Pd, with 4 S at 2.19 (×2) and 2.21 (×2) Å. One H lies 1.52 Å beyond the sheet's outer plane of atoms, leaning from its nearest atom, with 1 S at 1.36 Å. Of the host's atoms, these have drawn apart: S–S from 2.10 to 2.96 Å. The sheet bends by 0.3 Å across the cell. The Ni and the H are 2.76 Å apart."}, {"method": "r²SCAN+rVV10, roughly, in the small cell", "above_the_lowest_eV": 0.26, "net_spin_μB": 1, "structure": "One Ni lies 0.07 Å along the normal and 0.07 Å sideways from a site of Pd, with 4 S at 2.16, 2.20, 2.24 and 2.27 Å. One H lies 0.80 Å beyond the sheet's outer plane of atoms, leaning from its nearest atom, with 1 S at 1.36 Å. The sheet bends by 0.3 Å across the cell. The Ni and the H are 2.76 Å apart."}], "run_times": ["r²SCAN+rVV10 single point in our DFT code (48 atoms): 17 s on 4 vCPUs (AMD EPYC).", "r²SCAN+rVV10 rough relaxations of the search, up to eight in turn, in our DFT code, 23 runs (49 atoms): 165 to 2,472 s each on 4 vCPUs (AMD EPYC 9755).", "relaxations with a learned potential, and not DFT (49 atoms): 3 s on one shared H100.", "r²SCAN+rVV10 single point in our DFT code, 5 runs (72 to 73 atoms): 37 to 143 s each on 16 vCPUs (AMD EPYC, AMD EPYC 9755, Intel Xeon).", "r²SCAN+rVV10 relaxation in our DFT code, 19 runs (73 atoms): 84 to 601 s each on 16 vCPUs (AMD EPYC 9755, Intel Xeon 6975P-C).", "HSE06 single point in our DFT code (72 atoms): 9 s on one H200.", "HSE06 relaxation in our DFT code, 14 runs (73 atoms): 14 to 33 s each on one H100.", "HSE06 search for a lower electronic state in our DFT code, 5 runs (73 atoms): 37 to 49 s each on one H100.", "r²SCAN+rVV10 search for a lower electronic state in our DFT code, 5 runs (73 atoms): 301 to 585 s each on 16 vCPUs (AMD EPYC 9755).", "screened hybrid single point in our DFT code (72 atoms): 21 s on one H200.", "screened hybrid single point with a search for a lower electronic state in our DFT code, 3 runs (73 atoms): 39 to 73 s each on one H100.", "rev-vdW-DF2 single point in our DFT code (72 atoms): 27 s on 16 vCPUs (Intel Xeon).", "rev-vdW-DF2 relaxation with a search for a lower electronic state in our DFT code, 3 runs (73 atoms): 127 to 254 s each on 16 vCPUs (AMD EPYC 9755).", "r²SCAN+rVV10 spin–orbit single point in our DFT code (72 atoms): 13 s on one H200.", "r²SCAN+rVV10 spin–orbit single point with a search for a lower electronic state in our DFT code, 3 runs (73 atoms): 16 to 24 s each on one H100."]}